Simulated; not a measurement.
{"formula": "Mg3ZnO4", "space_group": "P4/mmm", "property": "band gap's change with temperature", "method": {"name": "the non-adiabatic theory of Allen, Heine and Cardona, with r²SCAN's electrons and harmonic phonons from displaced atoms in a supercell, and a learned potential's thermal expansion", "program": "VASP 6.6.1, with our DFT code for the Born charges, the electronic permittivity and the expansion's effect on the gap; UPET 0.3.1 for the learned potentials; phonopy 4.13.0 to test the phonons; and our own scripts for the force constants, the longest polar waves, Fröhlich's estimate and the expansion", "known_error": "In our tests on tetrahedral group IV, III–V and II–VI semiconductors, 12 slopes near 300 K were typically 12% off measurement, mostly too gentle, and 15 zero-point shifts 40% off (most against the values in Miglio et al., arXiv:2011.12765), mostly too large in size, but other crystals may err far more: in LiH the method missed nearly all of the gap's measured fall from 0 to 300 K."}, "notes": ["Each shift, and each change of the cell, is from the static crystal, whose atoms are at rest. A band edge's shift is positive upward in energy. The edges' wave vectors are the ground state's, and a real or warm crystal may order its valleys otherwise. Excitons, spin–orbit coupling and the phonons' anharmonicity are left out.", "The thermal expansion is by the quasi-harmonic approximation to first order, in the learned potential PET-OMAD, on a structure that the potential relaxed and DFT didn't. Its strains are put on the cell that is given, and DFT gives their effect on the gap.", "Such potentials' expansions are typically 10 to 20% off measurement, and sometimes far more, and they often err on which axis expands more.", "The phonons were calculated in one supercell, of 144 atoms and with one wave vector for its electrons, and interpolated to a mesh of 24×24×10, with a correction for longer polar waves.", "A broadening of the levels by 20 meV leaves the polar phonons' part of the slope unsure by about 20%, and usually too steep.", "Fröhlich's binding, αħω, is what the field of the polar phonons alone would give a carrier at its band edge, and is only for comparison. Its mass is the square of the mean of √m over directions and over the edge's bands, a polar phonon's energy from the edge.", "The gap at 300 K is the ground state's gap plus the shift, so it has that gap's error.", "The remaining notes are on the crystal's structure and ground state.", "The gap in r²SCAN is typically 20 to 30% too narrow, by our tests."], "caution": "Some of these results are doubtful; see the notes after them.", "structure": {"cell": {"a": 2.986, "c": 8.44}, "sites": [["Mg", "1a", 0, 0, 0], ["Mg", "2h", 0.5, 0.5, 0.2505], ["Zn", "1b", 0, 0, 0.5], ["O", "1c", 0.5, 0.5, 0], ["O", "1d", 0.5, 0.5, 0.5], ["O", "2g", 0, 0, 0.2476]], "relaxed_in": "r²SCAN", "starting_structure": "a calculated one from the Alexandria database"}, "values": {"slope_at_300_K_meV_per_K": -0.62, "zero_point_shift_meV": -500, "shift_at_300_K_meV": -582, "change_from_0_to_300_K_meV": -82, "band_gap_at_300_K_in_r²SCAN_eV": 2.79, "by_vibrations_at_a_fixed_lattice": {"slope_at_300_K_meV_per_K": -0.41, "zero_point_shift_meV": -436, "shift_at_300_K_meV": -484}, "by_thermal_expansion": {"slope_at_300_K_meV_per_K": -0.21, "zero_point_shift_meV": -64, "shift_at_300_K_meV": -98}, "valence_edge_at_a_fixed_lattice": {"at": "X", "slope_at_300_K_meV_per_K": 0.16, "zero_point_shift_meV": 242, "shift_at_300_K_meV": 257}, "conduction_edge_at_a_fixed_lattice": {"at": "Γ", "slope_at_300_K_meV_per_K": -0.25, "zero_point_shift_meV": -194, "shift_at_300_K_meV": -227}, "frohlich_coupling": {"hole": 3.1, "electron": 1.6}, "frohlich_binding_meV": {"hole": 256, "electron": 132}, "frohlich_mass_m_e": {"hole": 1.3, "electron": 0.35}, "mean_electronic_permittivity": 3.4, "mean_static_permittivity": 11.9, "mean_polar_phonon_meV": 82, "mean_phonon_meV": 46, "rms_displacement_along_one_axis_pm": {"O": {"0 K": 5.2, "300 K": 6.6}, "Mg": {"0 K": 4.8, "300 K": 6.5}, "Zn": {"0 K": 3.9, "300 K": 6.6}}, "volume_change_in_a_learned_potential_percent": {"0 K": 1.18, "300 K": 1.8}, "axes_change_at_300_K_in_a_learned_potential_percent": {"a": 0.62, "c": 0.56}}, "ground_state": {"method": "r²SCAN", "program": "our DFT code", "energy_above_hull_meV_per_atom": 24, "band_gap_eV": 3.37, "magnetic_order": "none"}, "notes_on_the_results": {"notes": ["A second learned potential, PET-MAD, gives its own expansion, likewise of a structure that it relaxed, which moves the gap by −66 meV at 0 K and −100 meV at 300 K, with a slope of −0.209 meV/K.", "Halving that mesh moves the shifts at 0 and 300 K by 39 and 37 meV, and the slope by 0.01 meV/K.", "Another valley lies close to the valence edge, and may shift differently.", "In VASP's runs for the vibrations, the gap between the wave vectors of the ground state's edges is 3.34 eV before any shift."]}, "run_times": {"this_property": ["Our DFT code, r²SCAN single point, 8 runs (8 atoms): from 3 s (128 k-points) to 16 s (486 k-points) on 4 vCPUs (Intel Xeon), summing to 59 s.", "Our DFT code, r²SCAN DFPT permittivity and Born charges with their ground state (8 atoms, 128 k-points, 128-point k-mesh for the field's response in a reduced basis): 3.2 min on 4 vCPUs (Intel Xeon).", "The learned potential PET-OMAD, relaxation, and quasi-harmonic phonons in supercells (8-atom unit cell): 1.9 min on 4 vCPUs (AMD EPYC).", "Our DFT code, r²SCAN single point with band energies, 9 runs (8 atoms, 128 k-points): from 2 s (bands at 6 k-points) to 4 s (bands at 41 k-points) on 4 vCPUs, summing to 28 s.", "The learned potential PET-MAD, relaxation, and quasi-harmonic phonons in supercells (8-atom unit cell): 2.5 min on 4 vCPUs (AMD EPYC)."]}}